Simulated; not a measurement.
{"formula": "ScGe", "space_group": "Cmcm", "property": "electric field gradients and quadrupole couplings", "method": {"name": "r²SCAN", "program": "dft", "known_error": "In our tests on 74 crystals, 83 quadrupole couplings of various elements lay typically 10% from the measured ones, and within 25% four times in five, though small ones can be far off."}, "notes": ["The gradients are for atoms at rest. Vzz is the tensor's principal value of largest size. A coupling is the size of eQVzz/h, for the isotope's tabulated quadrupole moment Q (Stone, IAEA, INDC(NDS)-0833, 2021). A site's number counts its element's sites in the structure's order.", "The remaining notes are on the crystal's structure and ground state.", "A crystal with this formula and space group has been made, but this one began from another, predicted structure, and needn't have the same arrangement of atoms."], "caution": "Some of these results are doubtful; see the notes after them.", "structure": {"cell": {"a": 4.069, "b": 12.267, "c": 6.139}, "sites": [["Sc", "4c", 0, 0.0452, 0.25], ["Sc", "4c", 0, 0.7783, 0.25], ["Ge", "8f", 0, 0.3942, 0.0405]], "relaxed_in": "r²SCAN", "starting_structure": "a calculated one from the Alexandria database"}, "values": {"sites": {"Sc1": {"Vzz_1e21_V_per_m2": 0.82, "asymmetry": 0.98, "isotope": "45Sc", "quadrupole_coupling_size_MHz": 4.36, "highest_NQR_line_MHz": 0.837}, "Sc2": {"Vzz_1e21_V_per_m2": -1.13, "asymmetry": 0.27, "Vzz_axis": "along b", "isotope": "45Sc", "quadrupole_coupling_size_MHz": 6.0, "highest_NQR_line_MHz": 1.28}, "Ge": {"Vzz_1e21_V_per_m2": -9.97, "asymmetry": 0.29, "isotope": "73Ge", "quadrupole_coupling_size_MHz": 47.3, "highest_NQR_line_MHz": 7.82}}}, "ground_state": {"method": "r²SCAN", "program": "dft", "energy_above_hull_meV_per_atom": 39, "magnetic_order": "none"}, "notes_on_the_results": {"notes": ["At Ge, a coarser mesh of k-points may change the gradient by up to a quarter, or by 0.04 × 10²¹ V/m² where it is small.", "Where the asymmetry is near 1, Vzz's sign and axis say little.", "The remaining notes are on the crystal's structure and ground state.", "The crystal lies 39 meV per atom above another structure of this formula, one from the Materials Project in space group Cmcm too but with its atoms arranged differently."]}, "run_times": {"this_property": ["r²SCAN single point with electric field gradients, 2 runs (8 atoms): 13 s (1,280 k-points) and 20 s (2,700 k-points) on 16 vCPUs (AMD EPYC)."]}}